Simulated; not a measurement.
{"formula": "LiBr", "space_group": "Fm-3m", "property": "the elastic constants, and the bulk, shear and Young's moduli", "method": {"name": "small strains, starting from the crystal as relaxed in revPBE", "program": "our DFT code", "run_in": "revPBE", "as_run": ["Our DFT code strained the relaxed crystal, in revPBE."], "in_general": "The cell is strained slightly along each independent direction, its atoms are relaxed, and the elastic constants are read from the stresses, in the ground state's own method and magnetic order. The moduli are Hill's means for a dense polycrystal at 0 K. They say how a perfect crystal gives at first, and nothing of when it yields or breaks. Our DFT code, VASP or ABINIT gives the forces and stresses, and our own scripts fit the constants to them. Outside our DFT code they also relax the atoms, and they correct VASP's stress for its cutoff."}, "notes": ["Our DFT code strained the relaxed crystal, in revPBE."], "structure": {"cell": {"a": 5.611}, "sites": [["Li", "4a", 0, 0, 0], ["Br", "4b", 0.5, 0.5, 0.5]], "relaxed_in": "revPBE", "starting_structure": "a measured one from the Crystallography Open Database"}, "values": {"bulk_modulus_in_GPa": 22, "shear_modulus_in_GPa": 13, "Young's_modulus_in_GPa": 34}, "notes_on_the_results": {"notes": ["Elastic constants in GPa (atoms relaxed under strains of about 1%): C₁₁ = 33.8, C₁₂ = 16.3, C₄₄ = 17.9.", "A polycrystal, by Hill's mean: bulk modulus 22.1 GPa, shear modulus 13.4 GPa, Young's modulus 33.5 GPa, Poisson's ratio 0.25."]}, "run_times": {"this_calculation": ["Our DFT code, revPBE relaxation in a fixed cell for the elastic constants, 2 runs (2 atoms, 432 k-points, 1 step): 1 s each on 4 vCPUs (Intel Xeon)."]}}